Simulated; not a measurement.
{"formula": "CaFeSnF6", "space_group": "P4_2nm", "property": "orbital make-up of the electronic states", "method": {"name": "r²SCAN+U (U = 2.5 eV on Fe), with Löwdin's projections of the states", "program": "our DFT code", "known_error": "In our tests on eleven compounds of Cr to Ni, VASP's U, which acts on other orbitals than our DFT code's, gave the d states 1 to 9 points more of the valence edge, in one made the lowest empty state another band's, and moved the d states' centre up by up to 0.4 eV and the anion's p down by up to 0.6 in the five where those were compared, while another choice of orbitals often changes a share by 10 to 60% of itself."}, "notes": ["Our DFT code projects the states on free atoms' orbitals, made orthogonal by Löwdin's method, and our own script averages over energy, so counts and shares are approximate.", "A shell's centre is the mean energy of the middle 80% of its filled states, over all its element's atoms, and its marks are the means around their 10% and 90% points. Its count includes its share of the bonds, so a formally empty shell has one too.", "What a shell has below the lowest energy that is counted, as in the 2s bands of N, O and F, is left out, so its count can be short.", "Energies are from the valence-band top, and states are counted down to −12 eV, or −17 for Sn 5s. A shell may have gaps between its marks, so its centre is a mean and needn't be a level. Weight in a distant band can pull a mark far out, and the centre too.", "The U lowers the filled states of the shell that it acts on and raises the empty ones, so these figures depend on its size.", "The shares of the highest filled and the lowest empty state are means over any states that are degenerate with them. Those within 0.3 eV can differ, since a flatter band nearby can outweigh that state.", "The rest of the states lies in shells that aren't named, such as most elements' outer s, or in no orbital, as between the atoms. Most metals' empty p shells aren't projected on, so their neighbours' counts and shares take in part of that weight.", "The empty d shell of Ca is projected on for the shares, and not for the counts.", "The d shell of Ca is wide enough to take in part of the neighbours' states, so its weight in the filled states can be too high.", "These states are calculated without spin–orbit coupling, which would split Sn 5p.", "The remaining notes are on the crystal's structure and ground state.", "In our tests on five chlorides and bromides, the gap in r²SCAN with a U was up to 1.5 eV too narrow. We have tested no fluoride, whose gap may be several eV too narrow.", "r²SCAN+U can choose the wrong magnetic order, or give one to a crystal that really has none."], "caution": "The crystal's structure or ground state is in some doubt; see the notes after the results.", "structure": {"cell": {"a": 5.165, "c": 10.591}, "sites": [["Ca", "2a", 0, 0, 0], ["Fe", "2a", 0, 0, 0.3359], ["Sn", "2a", 0, 0, 0.664], ["F", "4c", 0.179, 0.179, 0.1745], ["F", "4c", 0.1874, 0.1874, 0.5014], ["F", "4c", 0.2331, 0.2331, 0.8604]], "relaxed_in": "r²SCAN+U (U = 2.5 eV on Fe)", "starting_structure": "a calculated one from the Alexandria database"}, "values": {"filled_shells": {"Fe 3d": {"electrons_per_atom": 6.1, "centre_eV": -3.25, "lower_mark_eV": -6.2, "upper_mark_eV": -0.3}, "Sn 5s": {"electrons_per_atom": 1.8, "centre_eV": -4.03, "lower_mark_eV": -7.8, "upper_mark_eV": -0.9}, "Sn 5p": {"electrons_per_atom": 0.7, "centre_eV": -5.42, "lower_mark_eV": -6.4, "upper_mark_eV": -2.6}, "F 2p": {"electrons_per_atom": 5.7, "centre_eV": -4.92, "lower_mark_eV": -6.3, "upper_mark_eV": -3.6}}, "shares_within_0.3_eV_of_the_valence_band_top_percent": {"Fe 3d": 91, "F 2p": 6, "Sn 5s": 1, "Sn 5p": 1, "the rest": 1}, "shares_within_0.3_eV_of_the_conduction_band_bottom_percent": {"Fe 3d": 56, "Sn 5p": 29, "F 2p": 5, "Ca 3d": 1, "the rest": 9}, "shares_of_the_highest_filled_state_percent": {"Fe 3d": 83, "F 2p": 10, "Sn 5s": 4, "Sn 5p": 1, "the rest": 2}, "shares_of_the_lowest_empty_state_percent": {"Sn 5p": 60, "Fe 3d": 11, "F 2p": 8, "Ca 3d": 2, "the rest": 19}, "other_spins_edge_below_the_valence_band_top_eV": 0.84, "other_spins_edge_above_the_conduction_band_bottom_eV": 0.02, "top_and_bottom_have_opposite_spins": false}, "ground_state": {"method": "r²SCAN+U", "program": "our DFT code", "energy_above_hull_meV_per_atom": 102, "magnetic_order": "ferromagnetic", "kind_of_order_is_decided_in_this_method": false}, "notes_on_the_results": {"notes": ["The remaining notes are on the crystal's structure and ground state.", "The magnetic order is undecided, since the lowest states are too close to rank with confidence.", "The electrons with a U may settle in several states, and this is the lowest that a search found in this cell."]}, "run_times": {"this_property": ["Our DFT code, r²SCAN+U single point with density of states, 2 runs (18 atoms, 75 k-points, 726-point k-mesh for the density of states, spin-polarised): 57 to 65 s each on 16 vCPUs (AMD EPYC).", "Of these, the runs added for the analysis of the shells (methods run: r²SCAN+U) used 15 vCPU-minutes.", "Of these, the runs added for the analysis of the band edges (methods run: r²SCAN+U) used 17 vCPU-minutes.", "A calculation may also rest on runs that weren't added for it."]}}